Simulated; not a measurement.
{"formula": "SnWO4", "space_group": "Pnna", "property": "relaxed structure and formation energy", "method": {"name": "r²SCAN", "program": "our DFT code", "known_error": "On oxides and halides in our tests, it missed measured formation enthalpies by 0.07 eV per atom and volumes by 1% on average. Its competing phases and elements may have used one too. Put on one zero, their energies agreed within 0.13 meV per atom in nine of ten, but about one magnetic run in fifty ended in another state."}, "notes": ["A learned potential took the relaxation's first steps, and DFT finished it. No distortion of lower symmetry was looked for, except any that an order of spins or orbitals brings, so the crystal may be unstable against one.", "The values with spin–orbit coupling rest on a further run, with no atom moved. All the others leave it out. In our tests on six compounds, our DFT code and VASP differed by 0.01 eV per atom on average in the coupling's effect on the formation energy.", "The hull is built from a list of measured and predicted phases of these elements, in the same method. Most of those were relaxed by a learned potential and then loosely by DFT, which in a few left the potential's cell as it was.", "In our tests the cohesive energies of 22 transition metals missed by 0.4 eV per atom on average, and a compound carries its elements' errors in proportion.", "A label such as O1 counts that element's sites, in the structure's order.", "The formation energy is relative to grey Sn, bcc W and O₂ molecules.", "The gap in r²SCAN is typically 20 to 30% too narrow, by our tests."], "structure": {"cell": {"a": 5.629, "b": 11.713, "c": 5.018}, "sites": [["Sn", "4c", 0.25, 0, 0.2132], ["W", "4d", 0.6616, 0.25, 0.25], ["O", "8e", 0.0965, 0.1049, 0.8988], ["O", "8e", 0.1311, 0.7036, 0.999]], "relaxed_in": "r²SCAN", "before_relaxation": {"source": "a measured one from the Crystallography Open Database", "space_group": "Pnna", "cell": {"a": 5.627, "b": 11.649, "c": 4.997}, "sites": [["Sn", "4c", 0.25, 0, 0.2196], ["W", "4d", 0.6677, 0.25, 0.25], ["O", "8e", 0.1019, 0.1039, 0.8963], ["O", "8e", 0.1235, 0.7013, 0.9988]]}}, "values": {"formation_energy_eV_per_atom": -2.023, "energy_above_hull_meV_per_atom": 2, "cohesive_energy_eV_per_atom": 5.79, "band_gap_eV": 1.54, "gap_is_direct": false, "least_direct_gap_eV": 1.58, "density_g_per_cm3": 7.36, "volume_Å3_per_atom": 13.78, "magnetic_order": "none", "formation_energy_with_spin_orbit_eV_per_atom": -2.008, "band_gap_with_spin_orbit_eV": 1.47, "least_direct_gap_with_spin_orbit_eV": 1.49, "dimensions_of_bonding": 3, "is_polar": false, "nearest_neighbours_Å": {"W–O": 1.79, "Sn–O": 2.18}, "neighbours": {"Sn": "6 O (2 at 2.18, 2 at 2.37 and 2 at 2.87 Å)", "W": "6 O (2 at 1.79, 2 at 1.89 and 2 at 2.14 Å) [WO₆ octahedron, uneven bonds, angles 80 to 99°]", "O1": "1 W at 1.89 Å and 2 Sn at 2.18 and 2.37 Å", "O2": "2 W at 1.79 and 2.14 Å (146° apart) and 1 Sn at 2.87 Å"}, "shortest_distances_of_other_pairs_Å": {"Sn–Sn": 3.54, "Sn–W": 3.74, "W–W": 3.77}, "lowest_mixture_of_other_formulas": [{"formula": "W17O47", "space_group": "P2/m", "share_of_atoms": 0.627, "formation_energy_eV_per_atom": -2.307, "structure_is_from": "the Materials Project"}, {"formula": "SnO2", "space_group": "P4_2/mnm", "share_of_atoms": 0.309, "formation_energy_eV_per_atom": -1.869, "structure_is_from": "the Materials Project"}, {"formula": "Sn", "share_of_atoms": 0.064}], "energy_above_that_mixture_meV_per_atom": 2}, "measured": ["Measured at an unlisted temperature: a = 5.627 Å, b = 11.649 Å and c = 4.997 Å (Jeitschko and Sleight, Acta Crystallographica B, 1974; COD 9007595). The relaxed volume is 1.0% larger. In the measured cell, the relaxed fractional coordinates put every atom within 0.05 Å of its measured place.", "The measured optical gap is 1.74 eV, an indirect gap, at an unstated temperature, by ellipsometry and a Tauc plot, on a film, taken here to be of the form with space group Pnna (Bozheyev et al., ACS Applied Materials & Interfaces, 2024).", "The measured bulk modulus is 73.6 ± 5.6 GPa, at room temperature, by high-pressure x-ray diffraction, on a powder (Diaz-Anichtchenko et al., arXiv:2506.04930, 2025).", "Measured: band gap 1.7 eV (α, orthorhombic).", "Measured on SnWO4 (β, cubic, P213): band gap 2.6 eV.", "Measured on SnWO4 (phase not stated): formation enthalpy -1163 kJ/mol (298 K).", "Measured on SnWO4 (β, P213): optical gap 2.91 eV (powder, microcubes).", "Measured: volume 13.65 Å³/atom (diffraction)."], "notes_on_the_results": {"notes": ["Through its 6 O, Sn shares edges with 2 Sn and 2 W, and corners with 4 W. Through its 6 O, W shares edges with 2 Sn, and corners with 4 Sn and 4 W (W–O–W 146°).", "Another structure of this formula, one built by analogy with a form of PbWO₄, in space group P2_1/c, lies 24 meV per atom above the crystal.", "The relaxed crystal is itself among the listed phases, one from the Materials Project, and the Materials Project or the COD lists a sample in its space group.", "No moments survive from a start with parallel spins.", "The band gap is indirect, from a point near k = (0, 0, 0.24) to Γ. At their nearest, the two edges' k-points lie 0.30 Å⁻¹ apart. The least direct gap lies at a point near k = (0, 0.33, 0.14). Here k is in the reciprocal axes of the conventional cell."]}, "run_times": {"relaxation_and_ground_state": ["Our DFT code, r²SCAN single point, 3 runs (24 atoms): from 8 s (18 k-points) to 24 s (120 k-points) on 4 vCPUs (Intel Xeon 6975P-C), summing to 56 s.", "Our DFT code, r²SCAN relaxation (24 atoms, 24 k-points, 7 steps): 25 s on 4 vCPUs (Intel Xeon Platinum 8488C).", "Our DFT code, r²SCAN single point with band energies, 2 runs (24 atoms, 24 k-points): 19 s (bands at 25 k-points) and 50 s (bands at 71 k-points) on 4 vCPUs (Intel Xeon).", "Our DFT code, r²SCAN+SOC single point with band energies (24 atoms, 18 k-points, bands at 16 k-points): 25 s on 16 vCPUs (AMD EPYC).", "Together these used 17 vCPU-minutes."]}}